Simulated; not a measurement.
{"formula": "LaNi4Sn12", "space_group": "Im-3", "property": "electric field gradients and quadrupole couplings", "method": {"name": "r²SCAN", "program": "our DFT code", "known_error": "In our tests on 74 crystals, 83 quadrupole couplings of various elements lay typically 10% from the measured ones, and within 25% four times in five, though small ones can be far off."}, "notes": ["The gradients are for atoms at rest. Vzz is the tensor's principal value of largest size. A coupling is the size of eQVzz/h, for the isotope's tabulated quadrupole moment Q (Stone, IAEA, INDC(NDS)-0833, 2021).", "Spin–orbit coupling is left out, which can move the gradients at and beside Sn. In our tests it moved some heavy elements' by next to nothing, and Bi's in Bi₂Se₃ by over half.", "The gradient at Ni is less sure than the known error says. In our repeats of gradients over 0.3 × 10²¹ V/m² that passed our other checks, our DFT code's and VASP's sizes differed by over a quarter at 17 of 48 sites of Ni and 12 of 44 of Ir, against 4% of all others.", "The remaining notes are on the crystal's structure and ground state.", "r²SCAN puts grey tin, the reference for Sn, about 0.1 eV per atom too far below white tin, the metal (against the real difference in Mehl et al., arXiv:2010.07168). So a metal's formation energy can be about 0.1 eV too high for each Sn atom, as our fit to measured intermetallics also finds, with a wide scatter. That changes its energy above the hull only where elemental Sn is a competing phase."], "caution": "Some of these results are doubtful; see the notes after them.", "values": {"sites": {"La": {"Vzz_1e21_V_per_m2": 0.0}, "Ni": {"Vzz_1e21_V_per_m2": 0.38, "asymmetry": 0.0, "Vzz_axis": "along ⟨111⟩", "isotope": "61Ni", "quadrupole_coupling_size_MHz": 1.5, "highest_NQR_line_MHz": 0.752}, "Sn": {"Vzz_1e21_V_per_m2": 13.3, "asymmetry": 0.9}}}, "structure": {"cell": {"a": 9.184}, "sites": [["La", "2a", 0, 0, 0], ["Ni", "8c", 0.25, 0.25, 0.25], ["Sn", "24g", 0, 0.1682, 0.3388]], "relaxed_in": "r²SCAN", "starting_structure": "a calculated one from the Alexandria database"}, "ground_state": {"method": "r²SCAN", "program": "our DFT code", "energy_above_hull_meV_per_atom": 38, "magnetic_order": "none"}, "notes_on_the_results": {"notes": ["At Ni, a coarser mesh of k-points changes the gradient by 8%.", "Among the atoms of Ni, Vzz lies along 4 different directions.", "By Löwdin's projections, Ni's d orbitals hold 8.94 electrons, and dxy + dx²−y² − (dxz + dyz)/2 − dz² is −0.05, with z along the axis of Vzz. These counts move charge from anions to cations, so they compare only between sites with like neighbours, and to about 0.03 electron. A positive imbalance makes Vzz more positive, but uneven p orbitals, which aren't counted, often outweigh it.", "At Sn, a coarser mesh of k-points may change the gradient by up to a quarter, or by 0.04 × 10²¹ V/m² where it is small.", "Where the asymmetry is near 1, Vzz's sign and axis say little."]}, "run_times": {"this_property": ["Our DFT code, r²SCAN single point with electric field gradients (17 atoms, 8×8×8 k-mesh): 17 s on 16 vCPUs (Intel Xeon).", "Our DFT code, r²SCAN single point with electric field gradients (17 atoms, 256 k-points): 37 s on 4 vCPUs (Intel Xeon).", "Our DFT code, r²SCAN single point (17 atoms, 256 k-points): 63 s on 4 vCPUs (Intel Xeon).", "Together these used 11 vCPU-minutes."]}}